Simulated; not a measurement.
{"formula": "Fe6RhPd", "space_group": "Cmmm", "property": "plasma frequency and Fermi velocity", "method": {"name": "r²SCAN", "program": "The DFT code and BoltzTraP2 26.3.1", "known_error": "In our tests on 28 metals, its plasma frequencies missed the measured ones by 13% in the median and were mostly too high, most of all in the magnets Fe and FeSn, at 1.7 and 2.6 times the measured."}, "notes": ["BoltzTraP2 interpolated the bands from 2253 irreducible k-points. The sums over the Fermi surface are at 300 K, without spin–orbit coupling. The plasma frequency is Drude's, unscreened. All electrons are taken to have one mean free path λ, which isn't calculated. Correlations that make electrons heavier are left out.", "These are the figures of the magnetic order that is given, and can change much with that order.", "The remaining notes are on the crystal's structure and ground state.", "r²SCAN puts the magnetic metals Cr, Fe and Co too low in energy beside many of their compounds, so one that has been made can seem unstable, most of all where that element is among its competing phases.", "r²SCAN can give a metal moments that are too large, or that the real one lacks, and can choose the wrong order."], "caution": "The crystal's structure or ground state is in some doubt; see the notes after the results.", "values": {"plasma_frequency_eV": 5.25, "rms_fermi_velocity_1e5_m_per_s": 4.73, "resistivity_times_mean_free_path_1e-16_ohm_m2": 12.6, "lowest_plasma_frequency_eV": 5.18, "highest_plasma_frequency_eV": 5.29, "resistivity_times_mean_free_path_along_best_axis_1e-16_ohm_m2": 10.9, "resistivity_times_mean_free_path_along_worst_axis_1e-16_ohm_m2": 13.9, "spin_polarisation_of_current_percent": 80}, "structure": {"cell": {"a": 5.849, "b": 8.357, "c": 4.177}, "sites": [["Fe", "4e", 0.25, 0.25, 0], ["Fe", "4h", 0.2436, 0, 0.5], ["Fe", "4j", 0, 0.2515, 0.5], ["Rh", "2a", 0, 0, 0], ["Pd", "2b", 0.5, 0, 0]], "relaxed_in": "r²SCAN", "starting_structure": "a calculated one from the Alexandria database"}, "ground_state": {"method": "r²SCAN", "program": "dft", "energy_above_hull_meV_per_atom": 47, "magnetic_order": "ferromagnetic"}, "notes_on_the_results": {"notes": ["The plasma frequency is 5.29 eV along b, 5.27 along c and 5.18 along a, with a root mean square of 5.25.", "The resistivity times λ is 10.9 × 10⁻¹⁶ Ω m² along a, 13.6 along b and 13.9 along c, with a harmonic mean of 12.6.", "The mean plasma frequency is 4.98 eV for the majority spin and 1.65 eV for the minority spin, which add in squares. In these sums the two spins have 0.13 and 0.47 states per eV and atom, with root-mean-square velocities of 9.48 and 1.69 × 10⁵ m/s. With one relaxation time, the current's spin polarisation is 80%, in favour of the majority spin.", "The remaining notes are on the crystal's structure and ground state.", "The ground state leaves out spin–orbit coupling, which is strong on Rh, and can change or remove the moments, and with them the order and any gap."]}, "run_times": {"this_property": ["r²SCAN single point with band energies, 12 runs (8 atoms, 864 k-points, spin-polarised): from 13 s (bands at 128 k-points) to 76 s (bands at 435 k-points) on 16 vCPUs, summing to 7.2 min.", "BoltzTraP2, band interpolation and Boltzmann transport, 4 runs (8 atoms, 15 bands): from 27 s (128 irreducible k-points) to 52 s (2,253 irreducible k-points) on 4 vCPUs (Intel Xeon), summing to 2.5 min.", "Together these used 2.1 vCPU-hours."]}}